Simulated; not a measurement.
{"formula": "LaCrO4", "space_group": "P2_1/c", "property": "surface energy and band edges", "of": {"face": "(0 0 1)", "termination": "O, with O at 0.64 Å and O at 0.73 Å beneath it as cut"}, "method": {"name": "r²SCAN+U (U = 1 eV on Cr) on a slab", "program": "dft"}, "notes": ["The cut parts a slightly buckled plane of atoms, and a face that ends in the whole plane can have very different values.", "The cut breaks 12.4 La–O (2.51 to 2.66 Å) bonds per nm², for the two new faces together.", "In the slab, the orbitals that have a U started from the crystal's own filling. The free atoms were slightly shaken. The outer ions' other fillings weren't searched, and one may lie lower.", "The slab is bare and stoichiometric. A learned potential (PET-OMat) chose its cut and starting positions, from which r²SCAN+U relaxed it.", "The remaining notes are on the crystal's structure and ground state.", "r²SCAN+U can choose the wrong magnetic order, or give one to a crystal that really has none."], "caution": "Some of these results are doubtful; see the notes after them.", "structure": {"cell": {"a": 6.687, "b": 7.224, "c": 8.348, "beta": 125.25}, "sites": [["La", "4e", 0.1793, 0.1566, 0.2819], ["Cr", "4e", 0.3101, 0.6659, 0.1962], ["O", "4e", 0.1005, 0.661, 0.6081], ["O", "4e", 0.181, 0.0004, 0.7543], ["O", "4e", 0.342, 0.6146, 0.0143], ["O", "4e", 0.3949, 0.2104, 0.1212]], "relaxed_in": "r²SCAN+U (U = 1 eV on Cr)", "starting_structure": "a calculated one from the Materials Project", "slab": {"atoms": 48, "thickness_A": 13.6, "surface_cell": {"a": 6.69, "b": 7.22, "gamma": 90.0}}}, "values": {"surface_energy_J_per_m2": null, "ionisation_energy_eV": null, "electron_affinity_eV": null}, "ground_state": {"method": "r²SCAN+U", "program": "dft", "energy_above_hull_meV_per_atom": 0, "magnetic_order": "ferromagnetic", "kind_of_order_is_decided_in_this_method": false}, "notes_on_the_results": {"notes": ["The slab, or the cell that it's set against, may not have kept the crystal's state of spins and orbitals. So its figures are unreliable, and none is given as a value.", "The remaining notes are on the crystal's structure and ground state.", "The magnetic order is undecided, since the lowest states are too close to rank with confidence.", "In our tests on oxides of tetravalent or pentavalent Cr, so narrow a gap in r²SCAN with a U was typically a quarter of HSE06's. So it may be several times too narrow, though the only one that we could set against measurement was too wide."], "on_the_method": {"known_error": "None applies, since it gives no value."}}, "run_times": {"this_property": ["The learned potential PET-OMat, first guess at the structure, which DFT may not use (24 atoms): 11 s on 4 vCPUs (Intel Xeon).", "The learned potential PET-OMat, screening and relaxations of candidate slabs, 5 runs: from 11 s (at most 96 atoms) to 13 min (at most 96 atoms, 14 faces) on 16 vCPUs (AMD EPYC), summing to 28 min.", "r²SCAN+U relaxation in a fixed cell, 5 runs (spin-polarised): from 2.1 min (24 atoms, 120 k-points, 6 steps) to 7.3 min (72 atoms, 12 k-points, cell with vacuum, 7 steps) on 16 vCPUs (AMD EPYC), summing to 20 min.", "r²SCAN+U relaxation in a fixed cell, 2 runs (120 atoms, spin-polarised, cell with vacuum): 11 min (12 k-points, 6 steps) and 14 min (8 k-points, 10 steps) on 32 vCPUs (AMD EPYC).", "r²SCAN+U single point, 8 runs (spin-polarised): from 16 s (24 atoms, 100 k-points) to 7.5 min (120 atoms, 8 k-points, cell with vacuum) on 16 vCPUs (AMD EPYC), summing to 22 min.", "r²SCAN+U single point with band energies, 2 runs (spin-polarised): 16 s (24 atoms, 60 k-points, bands at 1 k-point) and 12 min (120 atoms, 15 k-points, bands at 17 k-points, cell with vacuum) on 16 vCPUs (AMD EPYC).", "r²SCAN+U single point with band energies (24 atoms, 3×3×3 k-mesh, bands at 1 k-point, spin-polarised): 18 s on 4 vCPUs (AMD EPYC).", "HSE06 single point with band energies (24 atoms, 3×3×3 k-mesh, bands at 2 k-points, spin-polarised): 68 s on 16 vCPUs (AMD EPYC).", "HSE06 single point, with its SCF unconverged (72 atoms, 6 k-points, spin-polarised, cell with vacuum): 9.6 min on 32 vCPUs (AMD EPYC).", "HSE06 single point (72 atoms, 6 k-points, spin-polarised, cell with vacuum): 3.4 h on 32 vCPUs (AMD EPYC).", "Together these used 150 vCPU-hours.", "These runs were for 3 cuts of its faces together."]}}